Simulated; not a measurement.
{"title": "the first reaction of Br• near the Ge–Ge dimer bond of (*Ge)₂(*GeCl)GeCl, on Ge(100)-(2×1), with one Cl on each dimer atom", "sort": "an etchant's first reaction at a bond", "process": "chemical etching, by neutral molecules or atoms in a vacuum, with no ions, light or solvent", "equation": "the surface + Br(g) → Br (on the site's own Ge49), with none of the surface's bonds parted", "notation": "A star marks an atom that is bound to the rest of the solid, a dot a dangling bond, and (g) one molecule or atom in the gas.", "surface": "Ge(100)-(2×1), with one Cl on each dimer atom.", "molecules": ["Br, bromine atom"], "method": {"slab": "The slab was cut from the bulk crystal, with 7 atomic layers and an H-capped back. The lowest 2 layers and their H are held. For this record DFT relaxed all but the 32 held atoms of the slab's 80 (Ge₅₆H₁₆Cl₈), in a periodic cell of 11.31 by 11.31 Å at 90° (1.28 nm²) that is 27.5 Å high.", "dft": "Plane-wave PAW DFT, with a cutoff of 510 eV (around which the plane waves fade out), a 2×2 mesh of k-points shifted from Γ by 0.5 and 0.5 of a step, Gaussian smearing of 0.01 eV and a dipole correction. Each gas is one molecule in a box, at the same cutoff. Structures were converged on r²SCAN+rVV10's own forces, to 0.03 eV/Å unless a doubt says otherwise, by our optimiser, in which a learned potential only chooses the next point. Each energy is then a single point with a search for lower electronic states, magnetic ones included. The values in HSE06-D3(BJ), rev-vdW-DF2 and RPBE are such single points on r²SCAN+rVV10's structures, and not those methods' own minima or saddles. RPBE has no dispersion term, so can put a state that dispersion binds, as it does a large adsorbed molecule, far too high.", "search": "Paths were searched with the potential PET-MAD (PET-MAD-S 1.6, learned from r²SCAN without spin), with D3(BJ) added. From 2 choices of reacting atoms it relaxed 111 poses with the bonds half made, tried to climb from 4 of them to saddles, and drove the bonds from 10 other starts, and found 11 paths, repeats included. The choices were of these sorts: at the reacting atom; at its neighbour. 3 of the lowest paths were then tried in DFT. The record gives one that runs downhill from the gas if there is one, and otherwise the lowest, preferring those without side reactions. Each saddle has a negative curvature in DFT, and was followed down on both sides. A lower path, or another reaction altogether, may exist. Any barrier between the gas and the path's start wasn't searched for in DFT. Beside those counts, a second search from 23 new starts, with another learned potential, offered DFT one further path. Paths that begin after some other reaction were refused. DFT also relaxed an adsorbed form that an earlier search had met on this surface, for this step or another. That didn't give this record's adsorbed state.", "clusters": "A value “on a cluster” is the slab's in HSE06-D3(BJ), plus the named method's less HSE06-D3(BJ)'s on H14BrCl2Ge9, which is cut from each structure around the reacting atoms, with H on its 14 cut bonds. A gas is its own cluster. Those runs are the DFT code's, all-electron and scalar-relativistic, with the functionals in x2c-TZVPPall with added diffuse functions, and with no counterpoise correction. Whatever the cluster leaves out, such as most of a molecule's binding by dispersion, stays the hybrid's.", "zero_point_terms": "They are harmonic, from the vibrations of 7 atoms at and around the reacting bonds, with all the others held.", "warnings": "The optimiser's points go through the program's interface for dynamics, which can warn of a trajectory's energy whenever the search jumps to an unrelated structure. A real change of electronic state at a given structure shows against its single point, and is then listed as a doubt."}, "known_errors": ["For five abstractions of H from silanes and germane by H or Br atoms in the gas, whose measured activation energies are 0.03 to 0.22 eV, r²SCAN+rVV10 and HSE06-D3(BJ) gave no barrier, and CCSD(T) on r²SCAN+rVV10's paths was 67% too low, so all missed our mark. The highest step of one atom's removal didn't predict the measured activation energies of eight whole etches of Si and SiO₂, and missed our mark. Three of those, all by halogens or their atoms, had a stage for which no path to a stable product was found, and the other five were off by 0.8 eV on average (about 80%).", "In a random 44 steps with a whole barrier, a harder search from another seed moved that by a mean 0.04 eV (3%), and lowered no highest saddle by over 0.05 eV, but in two it found only a barrier 0.3 or 0.5 eV (5 or 48%) higher. Of eight with a partial or stray path, it lowered one by 1.05 eV (75% of those barriers' mean). Of 11 with no barrier, it gave a saddle in one. ", "Energies are electronic ones, extrapolated to no smearing, with no zero-point, thermal or entropy terms and no spin–orbit coupling. They hold for this slab and coverage, and the slab's size wasn't varied for this case.", "Only this bond was searched, so the etchant may react more easily at another. "], "doubts": ["Semilocal DFT spreads an unpaired electron too widely, which usually lowers a radical's barriers, and can remove them.", "Spin–orbit coupling is left out. It lowers a free halogen atom more than a bound one, so energies from the gas are too low, slightly for Cl and most for I.", "Some of these results are doubtful; see the notes after them."], "reacting_bonds": {"mechanism_searched": "A search for the cleavage of just this bond found no path from the whole etchant and surface. So this one asked only for the radical's binding to either of its atoms, and the equation tells what followed. A further try then did find a path for that cleavage, which has a record of its own.", "how_the_search_began": "at the reacting atom", "bonds_to_form": ["Ge49–Br81"]}, "outcome": "One saddle was found on the path. The etchant first binds elsewhere (Ge50–Br81), so the path starts from there.", "values": [{"quantity": "barrier, from where the etchant first binds", "definition": "The energy of the saddle less that of the path's start.", "eV": {"r²SCAN+rVV10": 0.13, "HSE06-D3(BJ)": 0.17, "rev-vdW-DF2": 0.06, "RPBE": 0.06, "ωB97M-V on a cluster": null}, "agreement": "The slab's 3 methods with dispersion span 0.11 eV, or 85% of r²SCAN+rVV10's value.", "zero_point_term_to_add_eV": {"r²SCAN+rVV10": -0.01}}, {"quantity": "saddle's energy from the gas", "definition": "The energy of the saddle less that of the reactants apart. It's negative where the saddle lies below the gas's level.", "eV": {"r²SCAN+rVV10": -0.86, "HSE06-D3(BJ)": -0.58, "rev-vdW-DF2": -1.15, "RPBE": -0.35, "ωB97M-V on a cluster": null}, "agreement": "The slab's 3 methods with dispersion agree on the sign, and span 0.57 eV, or 66% of r²SCAN+rVV10's value. RPBE, without dispersion, has the same sign as r²SCAN+rVV10.", "zero_point_term_to_add_eV": {"r²SCAN+rVV10": 0.0}}, {"quantity": "reverse barrier, for a part of the step", "definition": "The energy of the saddle less that of the path's end.", "eV": {"r²SCAN+rVV10": 0.13, "HSE06-D3(BJ)": 0.21, "rev-vdW-DF2": 0.06, "RPBE": 0.06, "ωB97M-V on a cluster": null}, "agreement": "The slab's 3 methods with dispersion span 0.15 eV, or 115% of r²SCAN+rVV10's value.", "zero_point_term_to_add_eV": {"r²SCAN+rVV10": -0.01}}, {"quantity": "adsorption energy", "definition": "The energy of the adsorbed complex less that of the reactants apart. It's negative where the gas binds, before it reacts. Only places near the reacting sites were searched.", "eV": {"r²SCAN+rVV10": -0.25, "HSE06-D3(BJ)": -0.23, "rev-vdW-DF2": -0.31, "RPBE": -0.01, "ωB97M-V on a cluster": -0.14}, "agreement": "The slab's 3 methods with dispersion agree on the sign, and span 0.08 eV, or 32% of r²SCAN+rVV10's value.", "zero_point_term_to_add_eV": {"r²SCAN+rVV10": 0.01}}, {"quantity": "reaction energy", "definition": "The energy of the path's end less that of the reactants apart. It's negative where the step releases energy. The product is the minimum in which this path ends, and may not be the lowest.", "eV": {"r²SCAN+rVV10": -0.99, "HSE06-D3(BJ)": -0.79, "rev-vdW-DF2": -1.21, "RPBE": -0.41, "ωB97M-V on a cluster": null}, "agreement": "The slab's 3 methods with dispersion agree on the sign, and span 0.42 eV, or 42% of r²SCAN+rVV10's value. RPBE, without dispersion, has the same sign as r²SCAN+rVV10.", "zero_point_term_to_add_eV": {"r²SCAN+rVV10": 0.01}}], "notes": ["In the potential, 5 of the 11 paths that were found reached the product with no saddle.", "In HSE06-D3(BJ) the atoms' moments differ much from r²SCAN+rVV10's in the path's end.", "ωB97M-V on a cluster gave no energy for the path's start, the saddle and the path's end. A closed shell or a doublet on the cluster can't stand for the slab's spin."], "states": {"about": "All of these are r²SCAN+rVV10's, unless a key names another method. An atom's number is its place in the cell, and a bonded neighbour is any atom within about 1.3 times the sum of the covalent radii, which at a saddle can be a mere contact. Energies count from the surface before the step, with any arriving gas far away. An imaginary wavenumber is from DFT's curvature along a direction that the optimiser's model gave, so its size is a lower limit. Bader's charges are left out where their basins were doubtful, and on a slab with covalent bonds between like atoms, where their signs can mislead. Löwdin's are on another scale, and are too positive by the electrons that their orbitals miss, as their mean shows. Atoms' moments are Hirshfeld's. A slab's gap and edges are those of the whole thin slab at its k-points, surface states and underside included, so they aren't the material's own. Those points omit Γ, so they can overstate even the slab's gap, and serve only to compare states. The dipole is the whole cell's, and is positive where its positive end is on top.", "in_order": [{"state": "the surface before the step", "is": "a minimum", "bonded_neighbours_Å": {"Ge49": "Cl73 2.15, Ge41 2.45, Ge42 2.45, Ge52 2.52"}, "loewdin_charges_e": {"Ge49": 0.32, "mean of all atoms": 0.03}, "gap_eV": {"r²SCAN+rVV10": 1.32, "HSE06-D3(BJ)": 1.74}, "band_edges_from_the_vacuum_eV": {"r²SCAN+rVV10": {"highest_filled": -6.41, "lowest_empty": -5.09}, "HSE06-D3(BJ)": {"highest_filled": -6.68, "lowest_empty": -4.93}}, "dipole_e_Å": -1.13}, {"state": "the arriving gas", "is": "an atom of Br", "bonded_neighbours_Å": {"Br81": "none"}, "loewdin_charges_e": {"Br81": 0.01, "mean of all atoms": 0.01}, "moments_muB": {"molecule": 1.0, "Br81": 1.0}}, {"state": "the adsorbed complex", "is": "a minimum off the path, the lowest that was found with the gas whole, which may lie at another site", "energy_eV": -0.25, "lengths_Å": {"Br81–Cl74": 2.95, "Br81–Cl73": 3.78}, "bonded_neighbours_Å": {"Cl73": "Ge49 2.14", "Cl74": "Ge50 2.17", "Br81": "none"}, "loewdin_charges_e": {"Cl73": -0.18, "Cl74": -0.13, "Br81": -0.12, "mean of all atoms": 0.03}, "moments_muB": {"cell": 1.0, "Br81": 0.83, "Cl74": 0.12}, "gap_eV": {"r²SCAN+rVV10": 0.54, "HSE06-D3(BJ)": 1.14}, "dipole_e_Å": -1.33}, {"state": "the path's start", "is": "a minimum", "energy_eV": -0.99, "lengths_Å": {"Ge49–Br81": 3.42}, "bonded_neighbours_Å": {"Ge49": "Cl73 2.15, Ge41 2.44, Ge42 2.49, Ge52 2.54", "Br81": "Ge50 2.40"}, "loewdin_charges_e": {"Ge49": 0.33, "Br81": -0.18, "mean of all atoms": 0.03}, "gap_eV": {"r²SCAN+rVV10": 0.0, "HSE06-D3(BJ)": 0.0}, "dipole_e_Å": -1.19, "other_bonds_since_the_reactants": "Ge50–Br81 formed"}, {"state": "the saddle", "is": "a saddle", "energy_eV": -0.86, "lengths_Å": {"Ge49–Br81": 2.73}, "imaginary_wavenumber_per_cm": 80, "bonded_neighbours_Å": {"Ge49": "Cl73 2.17, Ge42 2.51, Ge52 2.55, Ge41 2.58, Br81 2.73", "Br81": "Ge50 2.72, Ge49 2.73"}, "loewdin_charges_e": {"Ge49": 0.37, "Br81": -0.21, "mean of all atoms": 0.03}, "gap_eV": {"r²SCAN+rVV10": 0.0, "HSE06-D3(BJ)": 0.0}, "dipole_e_Å": -1.23, "other_bonds_since_the_reactants": "Ge50–Br81 formed"}, {"state": "the path's end", "is": "a minimum", "energy_eV": -0.99, "lengths_Å": {"Ge49–Br81": 2.4}, "bonded_neighbours_Å": {"Ge49": "Cl73 2.21, Br81 2.40, Ge42 2.50, Ge52 2.60, Ge41 2.80", "Br81": "Ge49 2.40"}, "loewdin_charges_e": {"Ge49": 0.41, "Br81": -0.17, "mean of all atoms": 0.03}, "gap_eV": {"r²SCAN+rVV10": 0.0, "HSE06-D3(BJ)": 0.37}, "dipole_e_Å": -1.19}]}, "structures": {"about": "Positions in Å of the reacting groups and the atoms that hold them, with the vacuum along +z. The minima and saddles are r²SCAN+rVV10's. The slab is periodic in its plane, so two bonded atoms may be printed a cell apart.", "the path's start": "Ge41 4.28 4.15 13.95; Ge42 7.13 7.02 14.08; Ge49 6.08 5.12 15.29; Ge50 8.90 7.75 15.70; Ge52 7.93 3.37 15.34; Cl73 5.05 5.61 17.11; Br81 8.41 6.27 17.52", "the saddle": "Ge41 4.37 4.20 14.02; Ge42 7.11 7.04 14.09; Ge49 6.25 5.15 15.52; Ge50 8.99 7.88 15.52; Ge52 7.94 3.26 15.33; Cl73 4.82 5.55 17.10; Br81 8.15 5.99 17.29", "the path's end": "Ge41 4.39 4.20 14.02; Ge42 7.12 7.01 14.08; Ge49 6.38 5.25 15.69; Ge50 9.02 8.06 15.29; Ge52 7.94 3.21 15.30; Cl73 4.52 5.79 16.75; Br81 7.82 5.74 17.54"}, "notes_on_the_results": {"doubts": ["One of the adsorbed forms that were tried reacted as DFT relaxed it, by this step or another, so there may be a way with no barrier.", "In the path's start, the saddle and the path's end the total moment doesn't fit the number of electrons, since levels are partly filled over the k-points. That is no true spin state of one reacting site."]}, "run_times": ["search for the step's paths with the learned potential PET-MAD and D3(BJ), 2 runs (81 atoms): 328 to 471 s each on 16 vCPUs (AMD EPYC).", "starts for a second search with the learned potential PET-MAD and D3(BJ), 2 runs (81 atoms): 142 to 207 s each on 8 vCPUs (AMD EPYC).", "searches for saddles and their ends with a learned potential, and not DFT, 2 runs (81 atoms): 5 to 107 s each on one shared H100.", "r²SCAN+rVV10 relaxation, with the learned potential PET-MAD choosing the steps, 11 runs (80 to 81 atoms): 51 to 1,684 s each on 16 vCPUs (AMD EPYC, AMD EPYC 9755, Intel Xeon).", "r²SCAN+rVV10 single point, with a search for lower electronic states, 16 runs (80 to 81 atoms): 109 to 886 s each on 16 vCPUs (AMD EPYC, AMD EPYC 9755, Intel Xeon, Intel Xeon 6975P-C).", "r²SCAN+rVV10 relaxation of a molecule in the DFT code, with the learned potential PET-MAD choosing the steps (1 atoms): 67 s on 8 vCPUs (AMD EPYC).", "r²SCAN+rVV10 single point of a molecule in the DFT code, with a search for lower electronic states (1 atoms): 63 s on 8 vCPUs (AMD EPYC).", "r²SCAN+rVV10 search for saddles and their ends in the DFT code, with the learned potential PET-MAD choosing the steps, 3 runs (81 atoms): 2,095 to 8,751 s each on 16 vCPUs (AMD EPYC, Intel Xeon).", "search for the lowest product with the learned potential PET-MAD and D3(BJ) (81 atoms): 162 s on 16 vCPUs (AMD EPYC).", "rev-vdW-DF2 single point of a molecule in the DFT code, with a search for lower electronic states (1 atoms): 55 s on 8 vCPUs (AMD EPYC).", "RPBE single point of a molecule in the DFT code, with a search for lower electronic states (1 atoms): 26 s on 8 vCPUs (AMD EPYC).", "HSE06-D3(BJ) single point of a molecule in the DFT code, with a search for lower electronic states (1 atoms): 24 s on 8 vCPUs (AMD EPYC).", "rev-vdW-DF2 single point, with a search for lower electronic states, 4 runs (80 to 81 atoms): 101 to 921 s each on 16 vCPUs (AMD EPYC, Intel Xeon).", "RPBE single point, with a search for lower electronic states, 4 runs (80 to 81 atoms): 59 to 586 s each on 16 vCPUs (AMD EPYC, Intel Xeon).", "HSE06-D3(BJ) single point, with a search for lower electronic states (80 atoms): 24 s on one H200.", "HSE06-D3(BJ) single point, with a search for lower electronic states, 3 runs (81 atoms): 22 to 32 s each on one H100.", "r²SCAN+rVV10 force constants by finite differences in the DFT code, 10 runs (80 to 81 atoms): 1,099 to 3,855 s each on 16 vCPUs (AMD EPYC 9755, Intel Xeon 6975P-C).", "r²SCAN+rVV10 force constants by finite differences in the DFT code (1 atoms): 67 s on 8 vCPUs (AMD EPYC).", "single points on a second search's paths with the learned potential PET-MAD and D3(BJ) (81 atoms): 30 s on 4 vCPUs (AMD EPYC).", "rev-vdW-DF2 single points on 3 structures in the DFT code, with a search for lower electronic states (81 atoms): 539 s on 16 vCPUs (Intel Xeon).", "RPBE single points on 3 structures in the DFT code, with a search for lower electronic states (81 atoms): 385 s on 16 vCPUs (AMD EPYC).", "HSE06-D3(BJ) single points on 3 structures in the DFT code, with a search for lower electronic states (81 atoms): 85 s on one H100.", "single points of a molecule or a capped cluster in HSE06-D3(BJ), ωB97M-V, r²SCAN+rVV10, in a triple-zeta basis, in the DFT code, 5 runs (23 to 26 atoms): 15 to 233 s each on 16 vCPUs (AMD EPYC, Intel Xeon 6975P-C).", "single points of a molecule or a capped cluster in HSE06-D3(BJ), ωB97M-V, r²SCAN+rVV10, in a triple-zeta basis, in the DFT code (1 atoms): 3 s on 8 vCPUs (AMD EPYC).", "search for open lines to the bond with the learned potential PET-MAD and D3(BJ) (81 atoms): 839 s on 16 vCPUs (AMD EPYC).", "r²SCAN+rVV10 search for a direct attack in the DFT code, with the learned potential PET-MAD choosing the steps, 5 runs (81 atoms): 2,654 to 3,430 s each on 16 vCPUs (AMD EPYC, Intel Xeon).", "first guesses at the step's saddles with the learned potential PET-MAD and D3(BJ) (81 atoms): 194 s on 16 vCPUs (AMD EPYC).", "relaxations with a learned potential, and not DFT (81 atoms): 7 s on one shared H100.", "checks of the proposed structures with the learned potential PET-MAD and D3(BJ) (81 atoms): 19 s on 8 vCPUs (AMD EPYC).", "search for an intact product with the learned potential PET-MAD and D3(BJ) (81 atoms): 299 s on 16 vCPUs (AMD EPYC).", "rev-vdW-DF2 single points on 2 structures in the DFT code, with a search for lower electronic states, 2 runs (81 atoms): 216 to 543 s each on 16 vCPUs (AMD EPYC, AMD EPYC 9755).", "RPBE single points on 2 structures in the DFT code, with a search for lower electronic states, 2 runs (81 atoms): 253 to 473 s each on 16 vCPUs (AMD EPYC, AMD EPYC 9755).", "HSE06-D3(BJ) single points on 2 structures in the DFT code, with a search for lower electronic states, 2 runs (81 atoms): 58 to 61 s each on one H100."]}